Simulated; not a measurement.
{"formula": "Zn2TiO4", "space_group": "P4_322", "property": "pair of antisites", "of": {"defect": "Ti and Zn on each other's sites", "charge": 0}, "method": {"name": "r²SCAN supercell, relaxed in a fixed cell", "program": "dft", "known_error": "It wasn't checked against measurement; in seven tests a larger cell changed it by up to 0.34 eV, and may change it by more where the two atoms aren't neighbours or leave their sites."}, "notes": ["Two nearby atoms of unlike elements, from among Ti and Zn, were exchanged in a supercell of 112 atoms that repeats every 11.9 Å, and all atoms were relaxed in the fixed cell.", "Only the neutral defect was calculated, though in a crystal with a gap a charged one may cost less.", "An element's sites are numbered in the order in which the structure lists them.", "The remaining notes are on the crystal's structure and ground state.", "The gap in r²SCAN is typically 20 to 30% too narrow, by our tests."], "values": {"energy_to_exchange_two_nearby_atoms_eV": 0.49}, "structure": {"cell": {"a": 5.999, "c": 8.38}, "sites": [["Zn", "4a", 0, 0.2432, 0], ["Zn", "4c", 0.2534, 0.2534, 0.625], ["Ti", "4b", 0.5, 0.2376, 0], ["O", "8d", 0.0244, 0.2646, 0.2503], ["O", "8d", 0.265, 0.4844, 0.0168]], "relaxed_in": "r²SCAN", "starting_structure": "a measured one from the Crystallography Open Database"}, "ground_state": {"method": "r²SCAN", "program": "dft", "energy_above_hull_meV_per_atom": 13, "magnetic_order": "none"}, "notes_on_the_results": {"notes": ["The cheapest pair is Ti–Zn1 (2.97 Å), whose exchange takes 0.49 eV.", "The mean distance to the atoms that were nearest to each site goes from 1.97 to 2.10 Å with Zn on Ti's site (6 O, which end at 2.00 to 2.17 Å) and from 2.11 to 1.98 Å with Ti on Zn1's site (6 O, which end at 1.88 to 2.08 Å).", "The crystal's gap in r²SCAN is 2.79 eV, and the swap leaves no level deep in it, and no free electrons or holes. Its filled levels lie up to about 0.2 eV above the valence band.", "A learned potential (PET-OMat) gave DFT its first guesses, and found no other low minimum by pushing the atoms around this pair, leaving aside any in which it goes back. Also relaxed: Ti–Zn1 (3.00 Å), 0.01 eV higher; Ti–Zn2 (3.46 Å), 0.56 eV higher; Ti–Zn2 (3.55 Å), 0.66 eV higher; Ti–Zn2 (3.47 Å), 0.67 eV higher."]}, "run_times": {"this_property": ["The learned potential PET-OMat, relaxations of a supercell with an antisite pair (112 atoms, 5 defect positions): 59 s on 16 vCPUs (AMD EPYC).", "r²SCAN relaxation in a fixed cell, 6 runs (112 atoms, 2×2×2 k-mesh): from 43 s (4 steps) to 63 s (6 steps) on 16 vCPUs (AMD EPYC), summing to 4.8 min.", "r²SCAN single point, 12 runs (112 atoms): from 51 s to 75 s (both of those: 2×2×2 k-mesh, spin-polarised) on 16 vCPUs (AMD EPYC), summing to 13 min.", "r²SCAN single point, 2 runs (28 atoms): 10 s (32 k-points) and 14 s (64 k-points) on 4 vCPUs (AMD EPYC).", "Together these used 4.9 vCPU-hours.", "Its runs, timed or not, include those on the perfect crystal."]}}